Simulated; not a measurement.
{"formula": "Tl4CdI6", "space_group": "P4/mnc", "property": "relaxed structure and ground state", "method": {"name": "LAK", "program": "VASP 6.6.1", "in_general": "The crystal is relaxed with density functional theory in VASP, a plane-wave PAW code, using LAK, a meta-GGA functional, with spin. DFT starts from a learned potential's guess (PET-MAD or PET-OMat) where that lies near the starting structure, and from the starting structure too where the guess goes far. A few collinear magnetic orders are tried wherever a moment survives, and the relaxation keeps the starting symmetry unless such an order lowers it. All this is at 0 K, for perfectly ordered crystals, without zero-point energy, spin–orbit coupling, a Hubbard U or long-range dispersion forces. VASP gives the energies, forces and stresses, and our own optimiser moves the atoms and the cell, with the stress corrected for the finite cutoff.", "caveats": ["Spin–orbit coupling, which is left out, may narrow this gap. In our tests on 202 insulators with thallium, pooled over methods from PBE and r²SCAN to hybrids and G₀W₀, it took 0.15 eV off the gap in the median, and up to 1.0."]}, "structure": {"cell": {"a": 9.581, "c": 9.968}, "sites": [["Tl", "8g", 0.1521, 0.6521, 0.25], ["Cd", "2a", 0, 0, 0], ["I", "4e", 0, 0, 0.2892], ["I", "8h", 0.1354, 0.3106, 0]], "relaxed_in": "LAK", "starting_structure": "a measured one from the Crystallography Open Database", "before_relaxation": {"space_group": "P4/mnc", "cell": {"a": 9.229, "c": 9.605}, "sites": [["Tl", "8g", 0.1466, 0.6466, 0.25], ["Cd", "2a", 0, 0, 0], ["I", "4e", 0, 0, 0.289], ["I", "8h", 0.1411, 0.3157, 0]]}}, "values": {"volume_Å3_per_atom": 41.59, "density_g_per_cm3": 6.14, "formation_energy_eV_per_atom": -0.813, "band_gap_eV": 2.7, "least_direct_gap_eV": 2.7, "magnetic_order": "none"}, "measured": ["Measured at an unlisted temperature: a = 9.229 Å and c = 9.605 Å (Wang et al., Crystal Growth & Design, 2014; COD 4510234). The relaxed volume is 11.8% larger. In the measured cell, the relaxed fractional coordinates put every atom within 0.08 Å of its measured place."], "notes_on_the_results": {"notes": ["Relaxed Tl₄CdI₆: space group P4/mnc, 22 atoms in the primitive cell, 41.59 Å³ per atom, 6.14 g/cm³", "Neighbours: Tl has 8 I at 3.56 to 4.12 Å and 1 Tl at 4.12 Å. Cd has 6 I (2 at 2.88 and 4 at 3.25 Å, the nearest two 180° apart) [CdI₆ octahedron, uneven bonds]. I1 has 1 Cd at 2.88 Å and 4 Tl at 3.66 Å. I2 has 1 Cd at 3.25 Å and 6 Tl (2 at 3.56, 2 at 3.73 and 2 at 4.12 Å).", "Formation energy: −0.813 eV per atom, from hcp Tl (space group P6_3/mmc), hcp Cd (space group P6_3/mmc) and solid I₂ (space group Cmce).", "Magnetism: no moments survive from a start with parallel spins.", "Band gap (LAK): 2.70 eV, direct, at Γ. Spin–orbit coupling, which is left out, may narrow this gap. In our tests on 202 insulators with thallium, pooled over methods from PBE and r²SCAN to hybrids and G₀W₀, it took 0.15 eV off the gap in the median, and up to 1.0."]}, "run_times": {"this_calculation": ["VASP, LAK single point (22 atoms, 8 k-points, spin-polarised, light settings): 12 min on 4 vCPUs (Intel Xeon).", "The learned potential PET-OMat, finite-difference Hessian to precondition DFT's relaxation, 2 runs (22 atoms): 9 to 10 s each on 4 vCPUs (Intel Xeon).", "VASP, LAK relaxation, 2 runs (22 atoms): 14 min (36 k-points, 3 steps) and 15 min (8 k-points, 6 steps) on 16 vCPUs (AMD EPYC).", "VASP, LAK single point with band energies (22 atoms, 3×3×3 k-mesh, bands at 33 k-points): 16 min on 16 vCPUs (Intel Xeon).", "Together these used 13 vCPU-hours."]}}